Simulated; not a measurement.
{"material": "amorphous SiO₂/largely crystalline HfO₂ with an oxide layer of 50% Ag and 50% Ge", "family": "dipole layers between amorphous silica and largely crystalline hafnia", "design": {"dopant": "Ag", "codopant": "Ge", "share": 50}, "added_cations_1e14_per_cm2": {"Ag": 3.63, "Ge": 3.63}, "method": "Learned potentials made this structure. NEP89 quenched the two films, and PET-MAD relaxed them, and then, with every mass set to 25 u, melted the middle of the stack at 5000 K, held it at 3200 K for 4.5 ps, cooled it to 1400 K in 9 ps and then to 100 K, and relaxed it. r²SCAN at 500 eV (PAW, Γ point, dipole correction) then relaxed it for up to 12 steps, towards 0.12 eV/Å. Atoms tagged 0 stayed where the potentials put them, and those tagged 2 moved as one body. The undoped stacks' and crystalline oxides' values were calculated beforehand in the DFT code, with the same PAW files. A threshold shift is the vacuum step of a blank, which is the same stack with a layer of HfO₂, less this stack's.", "check_against_measurements": "This method missed its check: for six elements, differences between mean shifts were 0.32 V off, where 0.25 was allowed and predicting no change gives 0.44. That supports a large change's direction, and not its size. The other quantities are unchecked. No measured shift was compared for Ag. No measured shift was compared for Ge.", "limits": "There is no silicon channel, gate metal or fixed charge, and the layer was put at the interface by hand. The potentials have no explicit long-range electrostatics. PET-MAD's energies favour large dipoles more than r²SCAN's do, so it probably exaggerates differences between layers. The slab's free faces can set its gap. The melt's height is fixed by an assumed volume for each oxide, which the added thickness mostly repeats.", "note": "This is one small glass. Its step scatters from glass to glass by 0.6 to 1.2 V, depending on the layer, so only the mean of many is a prediction. A state's shares are as the DFT code divides it among the atoms, and another division would give other shares.", "zero_of_the_shifts": "The blank only adds HfO₂ to HfO₂, which should shift nothing, yet its vacuum step lies 0.26 ± 0.05 V from that of the stack with no layer, for an unknown cause. So the zero of these shifts is unsure by about that much, and those from the blank were mostly more negative than the measured ones.", "threshold_shift_of_all_cells_V": {"mean": -0.768, "standard_error": 0.079, "cells": 123, "mean_from_the_stack_with_no_layer": -0.512}, "r2SCAN": {"vacuum_step_hafnia_less_silica_eV": 0.078, "slab_gap_eV": 2.961, "highest_filled_state_shares": {"O": 0.4, "Si": 0.01, "Hf": 0.03, "Ge": 0.0, "Ag": 0.57}, "lowest_empty_state_shares": {"O": 0.59, "Si": 0.08, "Hf": 0.07, "Ge": 0.08, "Ag": 0.18}, "threshold_shift_V": -1.855, "largest_force_left_eV_per_angstrom": 0.098, "dopants": {"Ag": {"effective_coordination_number": 3.41, "oxygen_bond_angstrom": 2.325, "share_of_its_oxygens_on_Si": 0.43, "share_of_its_oxygens_on_Hf": 0.57}, "Ge": {"effective_coordination_number": 4.2, "oxygen_bond_angstrom": 1.768, "share_of_its_oxygens_on_Si": 0.44, "share_of_its_oxygens_on_Hf": 0.56}}, "Si_O_Si_bridges": 41, "oxygens_on_one_Si": 14, "O_O_bonds": 0}, "structure_from_the_learned_potentials": {"cell_angstrom": [10.5, 10.5, 29.0], "elements": "O O Si O Si Si Si O O O O Si O O O O O O O Si O Si O Si O Si Si O O Si O Si O O O O O Si O O Si O Si Si O O Si O O O O Si Si O O O Si O Si O O O O O O O O Si O Si Si O O O O O Hf O O Hf Hf Hf O O Hf O O O O O Hf O O Hf Hf Hf Hf O O O O O Hf O Hf O O O Hf O O O O O O O Hf Hf Hf Hf Hf O Hf Hf O O O O O O Hf O O Hf O O O Hf O O Hf O O O Ge Ge O O O O Ge O O O Ge Ag Ag Ag Ag O O O", "tags": "101011100100100101101010100100100100001110111010000001001110011101100010112121111111211222211212121111211221211222221111112121111111211112211111111111111111111111", "positions_angstrom": [[2.171, 10.125, 11.677], [4.858, 1.587, 7.564], [6.324, 5.875, 10.028], [4.294, 5.002, 6.643], [0.239, 4.79, 11.748], [3.569, 0.102, 11.027], [6.709, 6.224, 17.902], [9.667, 4.363, 6.047], [8.791, 8.791, 8.19], [10.356, 3.616, 12.736], [9.619, 6.216, 7.71], [8.195, 3.984, 6.668], [5.475, 4.782, 10.84], [8.882, 0.385, 5.096], [7.023, 5.058, 6.312], [10.249, 4.452, 10.213], [2.601, 3.229, 5.831], [4.206, 9.365, 10.19], [8.214, 2.916, 10.651], [2.325, 1.642, 5.932], [7.888, 6.95, 15.178], [7.65, 1.052, 5.942], [3.459, 8.43, 15.48], [9.894, 7.629, 8.447], [7.004, 0.966, 11.665], [5.708, 5.776, 6.899], [1.197, 8.036, 6.171], [10.006, 6.129, 12.274], [0.794, 8.129, 7.768], [0.125, 5.529, 6.616], [5.772, 7.369, 10.456], [8.999, 10.402, 8.196], [2.305, 1.253, 7.535], [7.924, 5.331, 17.142], [0.942, 1.291, 5.189], [7.701, 0.554, 7.494], [5.988, 5.991, 8.487], [3.509, 1.893, 8.442], [3.458, 1.315, 9.954], [4.049, 5.538, 13.078], [2.834, 6.22, 12.221], [0.524, 9.231, 5.318], [4.248, 7.785, 9.945], [5.8, 1.334, 12.785], [1.826, 5.034, 11.805], [8.339, 3.732, 8.264], [9.892, 2.272, 13.486], [3.242, 3.494, 8.451], [4.696, 9.592, 7.008], [5.389, 7.23, 6.238], [7.774, 2.646, 5.889], [4.857, 0.524, 6.306], [4.173, 8.086, 6.915], [7.887, 5.522, 10.199], [3.883, 7.493, 8.409], [3.593, 0.827, 5.323], [8.709, 4.174, 9.777], [6.629, 7.846, 17.616], [9.549, 7.544, 11.666], [1.544, 5.079, 7.276], [6.196, 0.616, 5.408], [1.608, 9.743, 17.024], [2.168, 7.418, 13.082], [9.854, 7.492, 10.06], [0.556, 6.672, 5.55], [8.942, 0.456, 9.762], [5.759, 8.51, 14.041], [10.387, 0.167, 5.676], [2.803, 8.039, 6.055], [2.924, 4.26, 7.046], [8.479, 1.378, 11.048], [10.269, 0.291, 7.286], [5.006, 2.776, 20.67], [8.573, 0.933, 21.083], [6.09, 4.517, 22.081], [1.407, 9.617, 14.461], [1.815, 6.263, 23.057], [5.053, 6.25, 20.591], [1.874, 2.291, 17.187], [8.428, 8.896, 16.549], [10.186, 6.248, 16.611], [1.779, 0.955, 15.765], [9.545, 1.245, 12.243], [8.559, 7.886, 21.007], [9.5, 1.014, 22.835], [7.467, 2.651, 19.55], [9.109, 0.147, 17.097], [6.088, 1.016, 22.088], [8.286, 2.764, 23.182], [3.144, 8.015, 23.019], [6.978, 6.269, 21.462], [4.331, 10.333, 17.293], [8.519, 2.579, 14.336], [1.815, 9.76, 23.061], [4.026, 7.932, 21.172], [6.978, 2.765, 21.463], [7.642, 1.465, 15.888], [8.284, 6.258, 23.178], [8.589, 2.516, 17.393], [9.249, 7.674, 17.996], [8.328, 9.536, 14.608], [0.982, 8.106, 19.637], [9.502, 4.515, 22.822], [10.316, 5.41, 18.549], [1.742, 2.548, 19.151], [3.14, 1.012, 23.008], [0.063, 2.756, 22.119], [0.496, 1.7, 14.464], [6.978, 9.766, 21.466], [8.635, 4.629, 20.994], [0.481, 0.5, 19.278], [8.284, 9.76, 23.188], [0.062, 6.262, 22.122], [0.062, 9.76, 22.13], [6.088, 8.016, 22.089], [0.775, 4.51, 23.895], [3.971, 4.534, 21.089], [4.064, 1.064, 21.216], [2.041, 9.723, 19.08], [8.678, 4.078, 18.825], [9.949, 7.027, 19.717], [6.645, 10.2, 16.565], [9.5, 8.015, 22.831], [7.795, 4.582, 15.15], [3.142, 4.516, 23.007], [3.774, 8.346, 19.077], [6.557, 3.139, 15.923], [2.632, 9.707, 21.192], [5.264, 2.842, 12.707], [10.214, 2.876, 19.33], [9.044, 1.076, 18.989], [5.104, 9.796, 20.537], [0.775, 1.015, 23.904], [4.826, 9.975, 15.351], [5.325, 5.574, 17.469], [3.51, 0.893, 14.934], [7.373, 5.941, 19.386], [1.814, 2.761, 23.055], [0.774, 8.009, 23.902], [7.337, 10.074, 19.363], [5.548, 9.42, 18.468], [10.317, 8.084, 15.735], [2.636, 6.293, 21.228], [2.51, 2.697, 21.207], [5.437, 4.55, 12.581], [7.457, 8.159, 13.939], [3.107, 0.996, 19.38], [6.786, 5.092, 13.482], [1.671, 6.668, 16.504], [8.021, 7.793, 12.232], [1.686, 8.358, 15.854], [4.586, 0.415, 12.224], [9.748, 4.844, 15.336], [3.251, 6.913, 10.823], [1.463, 9.028, 12.845], [4.732, 3.33, 17.54], [6.785, 9.329, 11.014], [4.62, 6.489, 15.507], [3.051, 6.188, 18.262], [3.027, 4.144, 19.232], [10.376, 8.801, 12.22], [6.188, 0.868, 14.266]]}, "structure_after_r2SCAN": {"cell_angstrom": [10.5, 10.5, 29.0], "elements": "O O Si O Si Si Si O O O O Si O O O O O O O Si O Si O Si O Si Si O O Si O Si O O O O O Si O O Si O Si Si O O Si O O O O Si Si O O O Si O Si O O O O O O O O Si O Si Si O O O O O Hf O O Hf Hf Hf O O Hf O O O O O Hf O O Hf Hf Hf Hf O O O O O Hf O Hf O O O Hf O O O O O O O Hf Hf Hf Hf Hf O Hf Hf O O O O O O Hf O O Hf O O O Hf O O Hf O O O Ge Ge O O O O Ge O O O Ge Ag Ag Ag Ag O O O", "tags": "101011100100100101101010100100100100001110111010000001001110011101100010112121111111211222211212121111211221211222221111112121111111211112211111111111111111111111", "positions_angstrom": [[2.353, 9.993, 11.547], [4.858, 1.587, 7.564], [6.427, 5.895, 10.008], [4.294, 5.002, 6.643], [0.474, 4.748, 11.566], [3.729, 0.09, 10.969], [7.309, 6.088, 17.764], [9.667, 4.363, 6.047], [8.791, 8.791, 8.19], [10.711, 3.508, 12.51], [9.619, 6.216, 7.71], [8.195, 3.984, 6.668], [5.591, 4.811, 10.834], [8.882, 0.385, 5.096], [7.023, 5.058, 6.312], [10.377, 4.459, 10.055], [2.601, 3.229, 5.831], [4.435, 9.449, 10.052], [8.377, 2.944, 10.669], [2.325, 1.642, 5.932], [8.13, 6.811, 15.07], [7.65, 1.052, 5.942], [3.76, 8.364, 15.113], [9.894, 7.629, 8.447], [7.126, 1.018, 11.632], [5.708, 5.776, 6.899], [1.197, 8.036, 6.171], [10.204, 6.032, 12.173], [0.794, 8.129, 7.768], [0.125, 5.529, 6.616], [5.942, 7.421, 10.379], [8.999, 10.402, 8.196], [2.305, 1.253, 7.535], [8.519, 5.212, 16.99], [0.942, 1.291, 5.189], [7.701, 0.554, 7.494], [5.988, 5.991, 8.487], [3.509, 1.893, 8.442], [3.507, 1.339, 9.954], [4.169, 5.503, 13.038], [2.994, 6.207, 12.166], [0.524, 9.231, 5.318], [4.413, 7.852, 9.9], [5.936, 1.348, 12.767], [2.048, 5.058, 11.534], [8.339, 3.732, 8.264], [10.191, 2.236, 13.335], [3.242, 3.494, 8.451], [4.696, 9.592, 7.008], [5.389, 7.23, 6.238], [7.774, 2.646, 5.889], [4.857, 0.524, 6.306], [4.173, 8.086, 6.915], [7.99, 5.538, 10.145], [3.883, 7.493, 8.409], [3.593, 0.827, 5.323], [8.808, 4.185, 9.747], [7.231, 7.72, 17.537], [9.707, 7.458, 11.63], [1.544, 5.079, 7.276], [6.196, 0.616, 5.408], [1.992, 9.603, 16.83], [2.196, 7.302, 13.052], [9.946, 7.459, 10.027], [0.556, 6.672, 5.55], [9.002, 0.473, 9.728], [6.067, 8.544, 13.861], [10.387, 0.167, 5.676], [2.803, 8.039, 6.055], [2.924, 4.26, 7.046], [8.604, 1.389, 11.027], [10.269, 0.291, 7.286], [5.671, 2.581, 20.494], [9.238, 0.731, 20.899], [6.748, 4.32, 21.905], [1.64, 9.594, 14.318], [2.474, 6.066, 22.882], [5.705, 6.052, 20.437], [2.328, 2.176, 17.046], [8.925, 8.79, 16.457], [10.661, 6.074, 16.408], [2.039, 0.872, 15.636], [9.735, 1.186, 12.148], [9.234, 7.695, 20.82], [10.159, 0.818, 22.66], [8.117, 2.439, 19.376], [9.662, 0.024, 16.912], [6.747, 0.819, 21.912], [8.945, 2.567, 23.006], [3.803, 7.818, 22.843], [7.636, 6.072, 21.287], [4.64, 9.934, 17.213], [8.831, 2.557, 14.193], [2.474, 9.563, 22.885], [4.682, 7.736, 21.018], [7.637, 2.569, 21.287], [8.065, 1.408, 15.804], [8.943, 6.062, 23.002], [9.175, 2.399, 17.198], [9.835, 7.536, 17.824], [8.642, 9.413, 14.533], [1.667, 7.98, 19.35], [10.161, 4.318, 22.647], [10.904, 5.264, 18.35], [2.345, 2.348, 19.015], [3.799, 0.816, 22.833], [0.722, 2.56, 21.944], [0.803, 1.673, 14.306], [7.637, 9.57, 21.29], [9.252, 4.406, 20.827], [1.179, 0.367, 19.083], [8.942, 9.564, 23.013], [0.721, 6.065, 21.946], [0.721, 9.564, 21.955], [6.746, 7.82, 21.914], [1.434, 4.313, 23.72], [4.642, 4.334, 20.933], [4.713, 0.871, 21.054], [2.812, 9.574, 18.775], [9.286, 3.918, 18.668], [10.642, 6.911, 19.505], [7.036, 10.179, 16.526], [10.159, 7.818, 22.656], [8.149, 4.541, 15.01], [3.801, 4.32, 22.832], [4.436, 8.114, 18.951], [6.994, 3.06, 15.901], [3.29, 9.528, 21.001], [5.326, 2.83, 12.694], [10.824, 2.72, 19.166], [9.716, 0.918, 18.832], [5.76, 9.61, 20.372], [1.434, 0.818, 23.729], [5.144, 9.899, 15.25], [5.937, 5.467, 17.273], [3.798, 0.778, 14.88], [7.976, 5.748, 19.225], [2.473, 2.565, 22.88], [1.432, 7.812, 23.727], [7.993, 9.877, 19.178], [6.145, 9.281, 18.325], [10.672, 7.905, 15.501], [3.278, 6.096, 21.048], [3.174, 2.506, 21.041], [5.567, 4.535, 12.574], [7.722, 8.057, 13.895], [3.791, 0.849, 19.192], [6.982, 4.992, 13.407], [2.124, 6.591, 16.312], [8.189, 7.653, 12.187], [2.023, 8.263, 15.622], [4.732, 0.407, 12.181], [10.115, 4.807, 15.029], [3.455, 7.082, 10.892], [1.613, 8.948, 12.734], [5.323, 3.207, 17.525], [6.848, 9.316, 11.32], [4.867, 6.672, 15.849], [3.418, 6.014, 18.206], [3.682, 3.942, 19.057], [10.513, 8.744, 12.146], [6.44, 0.854, 14.203]]}, "run_times": ["melt and quench of 2 cells with the learned potential PET-MAD, 64 runs (162 atoms): 2,078 to 6,622 s each on 4 vCPUs (AMD EPYC, Intel Xeon).", "r²SCAN relaxation, 127 runs (162 atoms): 109 to 910 s each on 16 vCPUs (AMD EPYC, Intel Xeon).", "HSE06 single point, 3 runs (162 atoms): 580 to 706 s each on 16 vCPUs (AMD EPYC)."]}